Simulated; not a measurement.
{"capacitor": "A film of wurtzite Al₀.₆₇Sc₀.₃₃N (0001), 8 cation planes thick, at the polar bulk's lattice, between Nb(111) electrodes", "model": "It's a periodic stack at 0 K, which starts as one domain with abrupt, coherent interfaces, though the search may move their outermost anions. One slab of the electrode joins the film's top to the next image's bottom, which shorts the capacitor. The cell's area is 82.9 Å², each plane has 9 of the film's cations, and the electrodes are strained onto it. The alloy is one ordered arrangement, with the same composition in every layer, and its rarer cations in zigzag chains of neighbours across the film, so its gap can differ from a random alloy's. Unless a change is named, the film starts stoichiometric, in whole bilayers. Polarisation is counted from the flat, layered form's, so it points to the metal-polar face.", "method": "Plane-wave PAW DFT in VASP 6.6.1 at 520 eV, with 2 irreducible k-points, Gaussian smearing of 0.15 eV and no spin. For each face the learned potential PET-MAD proposed structures, from a basin-hopping search of the registry and the outermost atoms' places, at one orientation of the electrode. Where it found several low ones, they were ranked by three DFT steps each, in a film of 6 cation planes whose middle was held as in the bulk. The whole stack's atoms and its third cell vector were then relaxed in r²SCAN+rVV10, with PET-MAD proposing the steps. Every other method is a single point on that structure. A barrier is the distance from the Fermi level to the film's band edge, extrapolated to its outermost cations along the straight line of the electrostatic potential at its middle's atoms, whose slope is the field. In a polar (001) fluorite that line is fitted with a tail from each face, which falls to 31% a plane, so its field is the one that the middle would have without the faces' distortions. r²SCAN+rVV10's edges are those of a crystal that repeats the film's middle, on a Γ-centred mesh and without spin–orbit coupling. Each other method's edges are those, moved by its difference from r²SCAN+rVV10 in the bulk. r²SCAN+rVV10, PBEsol, LDA and RPBE, whose gaps are too small, are each self-consistent in the whole stack, as is TASK, whose gap is wider. The values with HSE06's edges keep r²SCAN+rVV10's potential and Fermi level in the stack. The polarisation is the Berry phase of the crystal that repeats the middle, and the displacement field adds the electrons' response to the film's field, by PBEsol's optical permittivity. A layer's offset is null where it lacks a fifth or more of the bulk's anions. A contact is a pair within 1.2 times the sum of its covalent radii, and isn't a bond where anions lie between two metals.", "known_errors": "These ideal interfaces miss our marks against measured ones, which are rough, oxidised and full of defects. Our 52 barriers with HSE06's edges are a mean of 0.6 eV (28%) off, counting three that we couldn't calculate as wholly wrong, and their changes between electrodes 0.47 eV (94%), with 71% of signs right. In GaN the Fermi level always came out too near the valence band, by up to 1.2 eV. In our own tests, HSE06 in the whole stack differed from its edges alone by a mean of 0.15 eV, and by up to 0.7 (25%). An electrode twice as thick moved two stacks' barriers by up to 0.07 eV (3%), and Quantum ESPRESSO matched VASP's PBEsol barriers to a mean of 0.01 eV (under 1%). The barriers' changes on switching also miss our mark. Eight are a mean of 0.7 eV (130%) from measured ones, which is worse than guessing no change. SrRuO₃'s screening length on BaTiO₃ is 2.1 and 3.4 times two measured ones. An electrode twice as thick moved two stacks' changes by 0.05 eV (14 and 10%). Faces of nearly the same energy can have very different barriers, and the search can miss a lower one. Between HfO₂, Hf₀.₅Zr₀.₅O₂ and ZrO₂ on one electrode, beyond the usual shift between those films, 30% of the barriers differed by over 0.25 eV (14% of their mean), and the worst by 2.5 eV, which can reverse the change on switching. So such a difference may come from the face that was found, and not from the film or electrode.", "numerical_checks": "The relaxation took 7 DFT points, and left a largest force of 0.028 eV/Å. A single point with spin ended with no moment over 0.05 µB. A finer k-mesh moves PBEsol's barriers by up to 0.004 eV (0.1% of its gap), and the voltage across the film from -0.217 to -0.214 V (by 2%).", "doubts": ["The electrode is strained by up to 5.3%."], "the_film's_bulk": {"lattice": "stress-free", "atoms_in_its_cell": 12, "that_cell's_r²SCAN+rVV10_edges_A": [5.636, 5.657, 4.96], "angles_deg": [90.0, 90.0, 119.9], "gaps_eV": {"r²SCAN+rVV10": 3.28, "PBEsol": 2.8, "LDA": 2.75, "RPBE": 2.94, "TASK": 3.93, "HSE06": 4.2}, "the_polar_phase's_r²SCAN+rVV10_polarisation_across_the_film_uC_per_cm2": 106.3, "its_PBEsol_optical_permittivity": 5.7}, "the_electrodes": {"crystal": "bcc Nb", "face": "Nb(111)", "r²SCAN+rVV10_bulk_a_b_c_A": [3.295, 3.295, 3.295], "principal_strains_to_fit_the_film_percent": [5.3, 4.7], "atomic_planes": 9, "atoms_in_its_first_plane": {"Nb": 4}}, "on_switching": {"about": "The downward state is the upward one inverted. Each polarity has its own lowest interfaces, so these include any change in their bonding or registry, which a real electrode may not follow. The effective screening length is ε₀ times the barrier's change over the displacement field's, and is negative where that bonding outweighs the imperfect screening.", "either_electrode": {"electron_barrier_with_the_polarisation_pointing_away_less_towards_it_eV": {"r²SCAN+rVV10": 0.21, "PBEsol": 0.22, "LDA": 0.23, "RPBE": 0.22, "TASK": 0.22, "the_methods_agree_in_sign": "yes", "PBEsol_on_a_finer_k-mesh": 0.21}, "r²SCAN+rVV10_effective_screening_length_A": 0.009}}, "polarised_upwards": {"outcome": "It stays polar, with 100% of the bulk's polarisation across its middle.", "between_the_outermost_cation_planes_A": 17.38, "barriers_at_the_bottom_and_top_eV": {"HSE06's edges on r²SCAN+rVV10's line-up": {"for_electrons": [1.42, 1.22], "for_holes": [2.77, 2.98]}, "r²SCAN+rVV10": {"for_electrons": [1.09, 0.88], "for_holes": [2.19, 2.4]}, "PBEsol": {"for_electrons": [0.87, 0.66], "for_holes": [1.92, 2.14]}, "LDA": {"for_electrons": [0.84, 0.61], "for_holes": [1.91, 2.14]}, "RPBE": {"for_electrons": [0.97, 0.75], "for_holes": [1.97, 2.19]}, "TASK": {"for_electrons": [1.4, 1.18], "for_holes": [2.52, 2.74]}, "PBEsol_on_a_finer_k-mesh": {"for_electrons": [0.87, 0.66], "for_holes": [1.92, 2.13]}}, "upward_field_in_the_film_MV_per_cm": {"r²SCAN+rVV10": -1.2, "PBEsol": -1.3, "LDA": -1.3, "RPBE": -1.3, "TASK": -1.3}, "r²SCAN+rVV10_in_the_middle": {"upward_polarisation_of_its_structure_at_no_field_uC_per_cm2": 106.0, "upward_displacement_field_uC_per_cm2": 105.3, "strain_across_the_film_percent": 0.0}, "r²SCAN+rVV10_cation_planes_from_the_bottom": {"height_A": [0.0, 2.47, 4.95, 7.43, 9.91, 12.4, 14.88, 17.38], "cations'_offset_above_their_layer's_anions_A": [0.54, 0.5, 0.5, 0.5, 0.5, 0.51, 0.5, 0.52], "that_offset_in_the_bulk_A": [0.5, 0.5, 0.5, 0.5, 0.5, 0.5, 0.5, 0.5], "states_at_the_Fermi_level_per_eV_and_cation": [0.034, 0.0044, 0.00057, 0.00012, 0.0003, 0.0015, 0.0087, 0.055], "cations'_mean_Bader_charge_e": [2.18, 2.23, 2.23, 2.23, 2.23, 2.23, 2.22, 1.89]}, "r²SCAN+rVV10_interfaces": {"bottom": {"outermost_cations_to_the_electrode's_first_plane_A": 2.32, "that_plane's_buckling_A": 0.1, "outermost_non-metals'_heights_beyond_those_cations_A": {"N": [-0.11, 0.24, 0.35, 0.7, 0.7, 0.72, 0.73, 0.73, 0.74]}, "contacts_from_the_film_to_the_electrode": [{"pair": "N–Nb", "per_nm2": 16.9, "shortest_and_mean_A": [2.05, 2.39]}, {"pair": "Al–Nb", "per_nm2": 12.1, "shortest_and_mean_A": [2.65, 3.05]}, {"pair": "Sc–Nb", "per_nm2": 13.3, "shortest_and_mean_A": [2.68, 3.39]}], "Bader_charge_of_the_electrode's_nearer_half_e_per_nm2": 4.01, "outermost_non-metals'_mean_Bader_charges_e": {"N": -2.1}, "search": "PET-MAD relaxed 192 structures, and DFT tried 4. In J/m² over the chosen one they had 0.00, 0.00, 0.08, 0.07 in r²SCAN+rVV10, roughly, and 0.00, 0.03, 0.06, 0.08 on PET-MAD."}, "top": {"outermost_cations_to_the_electrode's_first_plane_A": 2.12, "that_plane's_buckling_A": 0.03, "outermost_non-metals'_heights_beyond_those_cations_A": {"N": [-0.8, -0.64, -0.63, -0.61, -0.61, -0.56, -0.4, -0.4, -0.06]}, "contacts_from_the_film_to_the_electrode": [{"pair": "N–Nb", "per_nm2": 3.6, "shortest_and_mean_A": [2.18, 2.5]}, {"pair": "Al–Nb", "per_nm2": 18.1, "shortest_and_mean_A": [2.68, 3.03]}, {"pair": "Sc–Nb", "per_nm2": 15.7, "shortest_and_mean_A": [2.8, 3.45]}], "Bader_charge_of_the_electrode's_nearer_half_e_per_nm2": -1.19, "outermost_non-metals'_mean_Bader_charges_e": {"N": -2.23}, "search": "PET-MAD relaxed 192 structures, and DFT tried 4. In J/m² over the chosen one they had 0.03, 0.00, 0.06, 0.00 in r²SCAN+rVV10, roughly, and -0.03, 0.00, 0.01, 0.01 on PET-MAD."}}, "r²SCAN+rVV10_structure": {"formula": "Al48N72Sc24Nb36", "cell_A": [[0.0, 9.81, 0.0], [-8.455, 4.905, 0.0], [3.477, 0.025, 28.384]], "only_these_atoms_are_printed": "those from 0.7 Å inside the outermost cations' planes to 3.7 Å outside", "atoms_x_y_z_A": "Nb -6.73 4.84 -3.63; Nb -1.15 9.75 -2.81; Nb -5.24 12.05 -2.72; Nb -5.24 7.45 -2.72; Nb -0.99 4.85 -2.70; Nb -8.01 12.30 -2.37; Nb -8.00 7.18 -2.36; Nb -3.76 9.77 -2.30; Nb -4.10 4.85 -2.27; N -3.93 6.54 -0.74; N -3.93 3.17 -0.73; N -0.98 1.70 -0.73; N -0.97 8.00 -0.72; N -6.71 7.85 -0.70; N -6.72 11.66 -0.70; N -0.79 4.85 -0.35; N -3.67 9.76 -0.24; Sc -5.88 9.76 -0.22; Al -2.80 7.99 -0.13; Al -2.80 1.72 -0.12; Sc -0.02 9.76 0.03; Al -0.03 3.18 0.08; Al -0.03 6.52 0.08; Al -5.66 13.02 0.09; Al -5.66 6.50 0.09; Sc -2.85 4.86 0.10; N -6.47 4.85 0.11; N -2.74 7.95 16.74; N -2.73 1.74 16.75; N -5.51 12.86 16.77; N -5.52 6.65 16.77; N -0.16 9.75 16.83; Sc -3.79 9.75 16.83; N -8.32 7.92 16.98; N -8.32 11.59 16.99; Al -6.45 8.18 17.26; Al -6.45 11.33 17.26; Sc -6.53 4.85 17.29; N -3.02 4.85 17.32; Al -1.00 8.18 17.43; Al -1.00 1.52 17.45; Al -3.82 3.01 17.60; Al -3.83 6.69 17.61; Sc -0.77 4.84 17.71; Nb -3.29 4.84 19.49; Nb -7.69 12.15 19.49; Nb -2.95 9.76 19.51; Nb -7.64 7.33 19.51; Nb -6.07 9.77 19.95; Nb -1.89 7.20 20.23; Nb -1.90 2.48 20.24; Nb -6.07 4.83 20.28; Nb -4.66 7.33 20.82; Nb -4.68 12.19 20.86; Nb -0.44 9.75 20.91; Nb -0.46 4.83 20.96"}}, "run_times": ["r²SCAN+rVV10 relaxation of the film's bulk crystal in VASP (12 atoms): 1,844 s on 32 vCPUs (AMD EPYC).", "r²SCAN+rVV10, PBEsol, LDA, RPBE, TASK band edges of the film's bulk crystal in VASP (12 atoms): 82 s on 32 vCPUs (Intel Xeon).", "HSE06 band edges of the film's bulk crystal in VASP (12 atoms): 927 s on 32 vCPUs (AMD EPYC).", "r²SCAN+rVV10 Berry phases and PBEsol optical permittivity of the film's bulk crystal in VASP (12 atoms): 672 s on 32 vCPUs (AMD EPYC).", "r²SCAN+rVV10 relaxation of an electrode's bulk crystal in VASP (2 atoms): 360 s on 16 vCPUs (AMD EPYC).", "search for an interface's structure with the learned potential PET-MAD, 2 runs (108 atoms): 387 to 473 s each on 32 vCPUs (AMD EPYC, Intel Xeon).", "first relaxation of a capacitor with the learned potential PET-MAD, 8 runs (144 to 180 atoms): 16 to 27 s each on 8 vCPUs (AMD EPYC, Intel Xeon).", "r²SCAN+rVV10 relaxation of a capacitor in VASP, with steps from PET-MAD, 9 runs (144 to 180 atoms): 1,628 to 5,621 s each on 32 vCPUs (AMD EPYC, Intel Xeon).", "r²SCAN+rVV10 single point of a capacitor in VASP, with Bader charges by critic2 (180 atoms): 884 s on 32 vCPUs (AMD EPYC).", "PBEsol, LDA, RPBE single points of a capacitor in VASP (180 atoms): 2,677 s on 32 vCPUs (Intel Xeon).", "PBEsol single point of a capacitor in VASP (180 atoms): 1,760 s on 32 vCPUs (AMD EPYC).", "r²SCAN+rVV10 single point of a capacitor with spin in VASP (180 atoms): 2,246 s on 32 vCPUs (AMD EPYC).", "TASK single point of a capacitor in VASP (180 atoms): 1,438 s on 32 vCPUs (AMD EPYC).", "r²SCAN+rVV10 band edges and Berry phase of a crystal that repeats the film's middle in VASP (12 atoms): 146 s on 32 vCPUs (AMD EPYC)."]}